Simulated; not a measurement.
{"formula": "La2Pd2O5", "space_group": "P4_2/m", "property": "point defect", "of": {"defect": "Mn on Pd's site"}, "method": {"name": "HSE06 supercell at one k-point, with the atoms held where r²SCAN left them after a search in PBEsol, and corrected for its size", "program": "VASP 6.6.1, with our DFT code for the band gap and the permittivities, and pydefect 0.10.1 for the correction", "known_error": "Twelve levels of V to Ni in five semiconductors, none an oxide or halide, lay 0.2 eV too near the valence band on average and up to 0.75."}, "notes": ["Charges from +3 to −1 were calculated, in a supercell of 72 atoms whose images lie 11.0 Å apart. There, at one mean-value k-point, away from Γ, VASP relaxed 27 defect structures with PBEsol, and then, with r²SCAN, the best at each charge that the defect held. A relaxation stops, often at its first step in the second functional, once it is predicted to gain under 4 meV more in the first or 8 meV in the second, and that gain is counted. One that runs out of steps may have up to 50 meV left. The size correction (after Kumagai and Oba) uses a static permittivity of 17.4 to 18.0 by axis.", "VASP then ran HSE06 on five of the defect's structures and on the perfect cell, with the atoms held. Those are the states that were stable in r²SCAN or might become so, with any other spin that lay lowest in PBEsol but that neither of the two could hold, and the hybrid hasn't tested any other charge. The valence-band top is the perfect cell's highest level, moved by r²SCAN's step from its k-point to the true top, and the gap of 2.9 eV is HSE06's by our DFT code.", "The remaining notes are on the crystal's structure and ground state.", "In our tests on compounds of Rh, Ir, Pd, Pt or Au with oxygen or a halogen, the gap in r²SCAN was typically 30 to 50% narrower than HSE06's, which may itself be too wide."], "caution": "Some of these results are doubtful; see the notes after them.", "structure": {"cell": {"a": 6.711, "c": 5.625}, "sites": [["La", "4j", 0.1078, 0.2632, 0], ["Pd", "4j", 0.4052, 0.6898, 0], ["O", "2e", 0, 0, 0.25], ["O", "8k", 0.2018, 0.5944, 0.2423]], "relaxed_in": "r²SCAN", "starting_structure": "a measured one from the Crystallography Open Database"}, "values": {"stable_charges": null, "transition_levels": null}, "ground_state": {"method": "r²SCAN", "program": "our DFT code", "energy_above_hull_meV_per_atom": 0, "magnetic_order": "none"}, "notes_on_the_results": {"notes": ["Its levels in HSE06 aren't settled, since not every run finished soundly.", "Counting from the valence-band top, the study from r²SCAN's energies, in the same gap, has (+1/0) at 2.84 eV.", "These further numbers aren't settled. A state at a charge of +3 isn't counted, since a carrier is held only weakly or loosely, and a distortion that wasn't calculated might trap it. If it is counted, then by HSE06's own states, at +3, +1, 0 and −1, (+1/0) lies 0.30 eV below the conduction-band bottom, (0/−1) lies 0.09 eV below the conduction-band bottom and the uncounted state at a charge of +3 misses being stable by 0.15 eV. The energy of so spread an electron depends on the cell. At its one k-point, the perfect crystal's lowest empty level lies 0.13 eV above the conduction-band bottom, and the electron gains up to 0.13 eV by exchange with itself. The energy of so spread a hole depends on the cell. At its one k-point, the perfect crystal's highest filled level lies 0.10 eV below the valence-band top, and the hole gains up to 0.13 eV by exchange with itself."]}, "run_times": {"this_property": ["Our DFT code, r²SCAN single point (18 atoms, 36 k-points): 9 s on 4 vCPUs (AMD EPYC).", "Our DFT code, HSE06 single point with band energies (18 atoms, 54 k-points, bands at 2 k-points): 1.9 min on 16 vCPUs (AMD EPYC).", "Our DFT code, r²SCAN single point with band energies (18 atoms, 90 k-points, bands at 4 k-points): 11 s on 4 vCPUs (AMD EPYC).", "Our DFT code, r²SCAN DFPT Γ-point phonons, permittivity and Born charges with their ground state (18 atoms, 54 k-points, further k-points of its own for the field's response): 55 s on 16 vCPUs (AMD EPYC).", "pydefect, finite-size charge corrections, 31 runs: 1 to 4 s each on 4 vCPUs, summing to 72 s.", "Its runs, timed or not, include those on the perfect crystal, and the semilocal search for the defect's structures."]}}